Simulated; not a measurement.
{"formula": "Co2AuSn4", "space_group": "R-3m", "property": "Mössbauer parameters", "of": {"nucleus": "197Au"}, "method": {"name": "r²SCAN", "program": "dft", "known_error": "Those of linear gold(I) were 11 to 38% too small, and those of square-planar gold(III) up to 1.9 mm/s off, most of all where the measured one is near zero."}, "notes": ["Spin–orbit coupling is left out, which can move the gradients at and beside Au and Sn. In our tests it moved some heavy elements' by next to nothing, and Bi's in Bi₂Se₃ by over half.", "The line was fitted to shifts from −1.47 to +2.45 mm/s, so one outside that range may be further off.", "The remaining notes are on the crystal's structure and ground state.", "r²SCAN puts the magnetic metals Cr, Fe and Co too low in energy beside many of their compounds, so one that has been made can seem unstable, most of all where that element is among its competing phases. r²SCAN puts grey tin, the reference for Sn, about 0.1 eV per atom too far below white tin, the metal (against the real difference in Mehl et al., arXiv:2010.07168). So a metal's formation energy can be about 0.1 eV too high for each Sn atom, as our fit to measured intermetallics also finds, with a wide scatter. That changes its energy above the hull only where elemental Sn is a competing phase."], "structure": {"cell": {"a": 4.158, "c": 27.092}, "sites": [["Co", "6c", 0, 0, 0.0987], ["Au", "3a", 0, 0, 0], ["Sn", "6c", 0, 0, 0.1989], ["Sn", "6c", 0, 0, 0.3908]], "relaxed_in": "r²SCAN", "starting_structure": "a calculated one from the Alexandria database"}, "values": {"sites": {"Au": {"isomer_shift_mm_per_s": null, "quadrupole_splitting_mm_per_s": -3.32, "Vzz_1e21_V_per_m2": -31.3, "asymmetry": 0, "Vzz_axis": "along c (towards a neighbouring Co)"}}}, "ground_state": {"method": "r²SCAN", "program": "dft", "energy_above_hull_meV_per_atom": 48, "magnetic_order": "none"}, "notes_on_the_results": {"notes": ["The parameters are for atoms at rest. Velocities are for the γ ray of 77.3 keV. The splitting has the sign of eQVzz, for the ground level's tabulated quadrupole moment Q of +547 mb (Stone, IAEA, INDC(NDS)-0833, 2021).", "At Au the isomer shift comes out as +2.94 mm/s.", "By Löwdin's projections in the DFT code, Au's d orbitals hold 9.60 electrons, and dxy + dx²−y² − (dxz + dyz)/2 − dz² is +0.03, with z along the axis of Vzz. These counts move charge from anions to cations, so they compare only between sites with like neighbours, and to about 0.03 electron. A positive imbalance makes Vzz more positive, but uneven p orbitals, which aren't counted, often outweigh it.", "The isomer shift is against a source in Pt, from the density at the nucleus by a straight line that is fitted to the measured shifts of 12 sites. It misses those by nearly a fifth of their range, so the shift isn't given as a value."]}, "run_times": {"this_property": ["r²SCAN single point with electric field gradients (7 atoms, 3,267 k-points): 92 s on 4 vCPUs (Intel Xeon).", "r²SCAN single point with electric field gradients on a coarser k-mesh as a check (7 atoms, 1,350 k-points): 65 s on 4 vCPUs (Intel Xeon).", "r²SCAN single point (7 atoms, 722 k-points): 19 s on 4 vCPUs (AMD EPYC).", "Together these used 12 vCPU-minutes."]}}